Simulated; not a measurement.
{"formula": "Cu2CdSiSe4", "space_group": "Pmn2_1", "property": "lattice thermal conductivity", "of": {"temperature_K": 600}, "method": {"name": "the phonons' Boltzmann equation with three-phonon, four-phonon and isotope scattering, and wave-like tunnelling between branches, on forces from r²SCAN", "program": "The DFT code, phono3py 4.13 and FourPhonon 1.3, with our own scripts for the force constants", "known_error": "In our tests near 300 K, some in PBEsol, crystals that were too anharmonic for this method or had imaginary modes came out at 0.3 to 4 times the measured value."}, "notes": ["The crystal is taken as perfectly ordered, and any mixing of its elements on one kind of site, as in a solid solution, would usually lower the conductivity, and greatly if their masses differ widely.", "An element's sites are numbered in the order in which the structure lists them.", "Wavevectors q are in the reciprocal axes of the conventional cell.", "The remaining notes are on the crystal's structure and ground state.", "r²SCAN puts Cu's and Ag's filled d levels too high, so such a compound's gap is typically 0.6 to 1.1 eV too narrow, and can close."], "caution": "Some of these results are doubtful; see the notes after them.", "structure": {"cell": {"a": 8.016, "b": 6.809, "c": 6.569}, "sites": [["Cu", "4b", 0.2521, 0.1755, 0], ["Cd", "2a", 0, 0.6514, 0.0052], ["Si", "2a", 0, 0.3218, 0.5073], ["Se", "2a", 0, 0.2924, 0.1576], ["Se", "2a", 0, 0.6474, 0.6003], ["Se", "4b", 0.2277, 0.1572, 0.635]], "relaxed_in": "r²SCAN", "starting_structure": "a calculated one from the Materials Project"}, "values": {"conductivity_W_per_m_K": null}, "ground_state": {"method": "r²SCAN", "program": "dft", "energy_above_hull_meV_per_atom": 0, "magnetic_order": "none"}, "notes_on_the_results": {"notes": ["The conductivity isn't settled, since in displacements as large as thermal motion's at 600 K the cubic forces are 30.7% of the harmonic ones, and we trust force constants of the lattice at rest only up to 30%. Its phonons' widths are on average 8.0% of their frequencies. The fitted force constants give no imaginary phonon.", "The solution itself came to 1.33 W/(m K), as a mean over directions. That and the figures below may be far off, and count as no values. In our tests, crystals that were too anharmonic mostly came out at 0.4 to 0.9 times their measured conductivities, but CuI at 4 times. The force constants were fitted to the forces in 86 randomly displaced supercells, with Born charges found by perturbation theory with r²SCAN.", "By direction, the solution came to 1.43 W/(m K) along a, 1.06 along b and 1.49 along c.", "The heat capacity is 1.82 MJ/(m³ K). In displacements as large as classical thermal motion's, the cubic forces are 31% of the harmonic ones. The strongest bonds set that figure, which says little of a loosely held atom. Over all the modes, most of which carry little heat, the phonons' widths are on average 8.0% of their frequencies. Four-phonon collisions make 25% of the scattering of those that carry the heat.", "Half of the heat is carried by phonons below 27 cm⁻¹, and nine tenths below 54, in a spectrum that reaches 422 and whose widest gap runs from 217 to 383. Half is carried by free paths of over 56 nm, in modes that hold 0.24% of the heat capacity. Half is carried by phonons that are faster than 1.9 km/s, and half by those that live longer than 24 ps. These medians follow whichever modes still carry the heat, so more scattering can raise them.", "By frequency, 28% of the heat is carried below 20 cm⁻¹, and from there, in steps of 10 cm⁻¹, the shares are 36, 21, 5, 3, 1 and 2%, with 4% above 80. By branch, counted from the lowest at each wavevector, the first 6 carry 33, 32, 23, 1, 0 and 0%, and the other 42 together 10%.", "These are the 8 modes with the largest shares of the heat on this mesh of 441 wavevectors, each with its number of equivalent wavevectors, its frequency, speed and lifetime, and their joint share: branch 3 at q = (0, 0, 1/9), ×2, 27 cm⁻¹, 4.7 km/s, 33 ps, 5.3%; branch 3 at q = (1/7, 0, 0), ×2, 26 cm⁻¹, 4.2 km/s, 37 ps, 5.0%; branch 2 at q = (0, 0, 1/9), ×2, 11 cm⁻¹, 1.9 km/s, 160 ps, 4.2%; branch 1 at q = (1/7, 0, 0), ×2, 12 cm⁻¹, 2.0 km/s, 130 ps, 4.1%; branch 1 at q = (0, 1/7, 0), ×2, 13 cm⁻¹, 1.9 km/s, 92 ps, 3.2%; branch 2 at q = (1/7, 1/7, 1/9), ×8, 24 cm⁻¹, 2.2 km/s, 25 ps, 3.2%; branch 3 at q = (1/7, 0, 1/9), ×4, 34 cm⁻¹, 4.0 km/s, 15 ps, 3.2%; branch 2 at q = (1/7, 0, 1/9), ×4, 20 cm⁻¹, 2.4 km/s, 39 ps, 3.0%. The modes nearest Γ also stand for the longer waves that the mesh misses, so their shares, and those of the lowest frequencies, depend on the mesh. The four-phonon rates are sampled at random, so the lifetime and share of a mode that is scattered mostly that way can be far off.", "It would be 32% higher without four-phonon scattering, the same with one isotope of each element, and the same by relaxation times, which treat every collision as resisting the flow. Tunnelling between modes gives 13% of it, or 0.17 W/(m K), which is left out of the shares of the heat above. Our own correction for the longest sound waves, which phono3py's mesh samples poorly, gives 19% of the conductivity. In grains of 100 nm, whose walls scatter every phonon, it is 0.85 W/(m K), or 64% as much. Of the heat in those grains, tunnelling aside, half is carried below 31 cm⁻¹ and nine tenths below 73, and the lowest three branches carry 80%. With the bulk crystal's tunnelling, the conductivity within such a grain is 0.94 W/(m K) along a, 0.70 along b and 0.92 along c. Tunnelling isn't calculated again for the mean values without four-phonon scattering, with one isotope of each element and in grains, but is held at 0.17 W/(m K).", "By the fitted force constants, the lowest optical mode at Γ is 41 cm⁻¹, moving the atoms mostly along a, with 57% of its kinetic energy on Cd and 36% on Se (35% on Se3); and the lowest mode of the waves that double the cell, at q = (0, 1/2, 0), is 37 cm⁻¹, moving the atoms mostly along a, with 43% of its kinetic energy on Se (19% on Se3 and 15% on Se2), 30% on Cu and 26% on Cd. Under 40 cm⁻¹ the fit can be off by tens of cm⁻¹, and can hide a weak instability.", "At 600 K its phonons are strongly damped. Heat then also shifts their frequencies, which is left out, and can change the value by a third or more.", "A separate calculation of its harmonic spectrum, by frozen waves, found no imaginary mode at its own wavevectors."]}, "run_times": {"this_property": ["Drawing of randomly displaced supercells: 2 s on 4 vCPUs (AMD EPYC).", "r²SCAN single point, 47 runs: from 11 s (48 atoms, 6 k-points) to 84 s (80 atoms, 12 k-points) on 16 vCPUs, summing to 23 min.", "r²SCAN single point, 37 runs: from 31 s (64 atoms, 4 k-points) to 10 min (80 atoms, 2×2×2 k-mesh) on 4 vCPUs, summing to 65 min.", "r²SCAN single point, 6 runs (80 atoms): from 3 s to 4 s (both of those: 2×2×2 k-mesh) on one H100 GPU, summing to 22 s.", "r²SCAN DFPT permittivity and Born charges with their ground state (16 atoms, 120 k-points, further k-points of its own for the field's response): 2.9 min on 16 vCPUs (AMD EPYC).", "phono3py and FourPhonon, phonon Boltzmann transport with three-phonon scattering and randomly sampled four-phonon processes, after a fit of force constants to given forces (16 atoms, 441 three-phonon q-points): 3.0 min on 16 vCPUs (AMD EPYC).", "Together these used 12 vCPU-hours and 22 s of an H100."]}}